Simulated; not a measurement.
{"formula": "Zr3SnS", "space_group": "Pnma", "property": "relaxed structure and formation energy", "method": {"name": "r²SCAN", "program": "dft", "known_error": "On compounds other than oxides and halides in our tests, it missed measured formation enthalpies by 0.06 eV per atom and volumes by 1.6% on average. Its competing phases and elements may have used any of our builds. Put on one zero, their energies agreed within 0.13 meV per atom in nine of ten, but about one magnetic run in fifty ended in another state."}, "notes": ["A learned potential took the relaxation's first steps, and DFT finished it. No distortion of lower symmetry was looked for, except any that an order of spins or orbitals brings, so the crystal may be unstable against one.", "The values with spin–orbit coupling rest on a further run, with no atom moved. All the others leave it out.", "The hull is built from a list of measured and predicted phases of these elements, in the same method. Most of those were relaxed by a learned potential and then loosely by DFT, which in a few left the potential's cell as it was.", "In our tests the cohesive energies of 22 transition metals missed by 0.4 eV per atom on average, and a compound carries its elements' errors in proportion.", "The states at the Fermi level are averaged over about 0.1 eV.", "A label such as Zr1 counts that element's sites, in the structure's order.", "Our list of phases has no other structure of this formula, so none was compared."], "values": {"formation_energy_eV_per_atom": -1.085, "energy_above_hull_meV_per_atom": 5, "cohesive_energy_eV_per_atom": 5.74, "band_gap_eV": 0.0, "states_at_fermi_level_per_eV_per_atom": 0.41, "unenhanced_sommerfeld_coefficient_mJ_per_K2_per_mol_of_atoms": 0.96, "density_g_per_cm3": 6.79, "volume_Å3_per_atom": 20.77, "magnetic_order": "none", "formation_energy_with_spin_orbit_eV_per_atom": -1.087, "band_gap_with_spin_orbit_eV": 0.0, "states_at_fermi_level_with_spin_orbit_per_eV_per_atom": 0.4, "dimensions_of_bonding": 3, "is_polar": false, "nearest_neighbours_Å": {"Zr–S": 2.51, "Zr–Sn": 3.0}, "neighbours": {"Zr1": "3 S at 2.54 Å, 2 Sn at 3.01 and 3.33 Å and 11 Zr at 3.24 to 3.75 Å", "Zr2": "2 S at 2.55 Å (95° apart), 3 Sn (2 at 3.00 and 1 at 3.08 Å) and 9 Zr at 3.16 to 3.75 Å", "Zr3": "1 S at 2.51 Å, 4 Sn (2 at 3.00 and 2 at 3.01 Å) and 8 Zr (2 at 3.24, 4 at 3.59 and 2 at 3.75 Å)", "Sn": "9 Zr at 3.00 to 3.33 Å", "S": "6 Zr (1 at 2.51, 3 at 2.54 and 2 at 2.55 Å) [SZr₆ octahedron, angles 85 to 95°]"}, "shortest_distances_of_other_pairs_Å": {"Sn–Sn": 3.75}, "lowest_mixture_of_other_formulas": [{"formula": "Zr5Sn3S", "space_group": "P6_3/mcm", "share_of_atoms": 0.6, "formation_energy_eV_per_atom": -0.984, "structure_is_from": "the Materials Project"}, {"formula": "Zr2S", "space_group": "Pnnm", "share_of_atoms": 0.4, "formation_energy_eV_per_atom": -1.25, "structure_is_from": "the Materials Project"}], "energy_above_that_mixture_meV_per_atom": 5}, "structure": {"cell": {"a": 8.195, "b": 3.755, "c": 13.5}, "sites": [["Zr", "4c", 0.0254, 0.25, 0.1137], ["Zr", "4c", 0.1545, 0.25, 0.5056], ["Zr", "4c", 0.3039, 0.25, 0.7801], ["Sn", "4c", 0.4194, 0.25, 0.1726], ["S", "4c", 0.1605, 0.25, 0.9446]], "relaxed_in": "r²SCAN", "before_relaxation": {"source": "a guess, made by putting other elements into another crystal's structure, and relaxing or resizing it with learned potentials", "space_group": "Pnma", "cell": {"a": 8.089, "b": 3.765, "c": 13.677}, "sites": [["Zr", "4c", 0.0357, 0.25, 0.1151], ["Zr", "4c", 0.1583, 0.25, 0.511], ["Zr", "4c", 0.2971, 0.25, 0.7814], ["Sn", "4c", 0.4246, 0.25, 0.1727], ["S", "4c", 0.1591, 0.25, 0.9435]]}}, "notes_on_the_results": {"notes": ["Through its 3 S, Zr1 shares edges with 3 Zr, and corners with 9 Zr (Zr–S–Zr 88 to 179°). Through its 2 S, Zr2 shares an edge with 1 Zr, and corners with 8 Zr (Zr–S–Zr 88 to 179°). Through its 1 S, Zr3 shares corners with 5 Zr (Zr–S–Zr 90 to 178°). That count leaves out Sn.", "The formation energy is relative to ω-Zr (lower in r²SCAN than its usual form), grey Sn and orthorhombic S₈.", "The relaxed crystal is itself among the listed phases, one built by analogy with a form of Zr₃HgS.", "No lower state came from starting with parallel spins."]}, "run_times": {"relaxation_and_ground_state": ["The learned potential PET-MAD, first guess at the structure, which DFT may not use (20 atoms): 13 s on 4 vCPUs (AMD EPYC).", "r²SCAN single point, 2 runs (20 atoms): 19 s (24 k-points, spin-polarised) and 20 s (84 k-points, light settings) on 4 vCPUs.", "r²SCAN single point, 3 runs (20 atoms): from 10 s (84 k-points, spin-polarised, light settings) to 12 s (210 k-points) on 16 vCPUs, summing to 33 s.", "r²SCAN relaxation, 2 runs (20 atoms): 32 s (96 k-points, 6 steps) and 49 s (210 k-points, 5 steps) on 16 vCPUs (Intel Xeon).", "r²SCAN single point with band energies (20 atoms, 165 k-points, bands at 126 k-points): 44 s on 16 vCPUs (Intel Xeon).", "r²SCAN single point with density of states (20 atoms, 64 k-points, 512-point k-mesh for the density of states): 35 s on 16 vCPUs (Intel Xeon).", "r²SCAN+SOC single point with density of states (20 atoms, 64 k-points, 512-point k-mesh for the density of states): 2.0 min on 16 vCPUs (Intel Xeon).", "Together these used 86 vCPU-minutes."]}}